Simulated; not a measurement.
{"formula": "YbNi4Ga", "space_group": "Cmmm", "property": "Bader charges", "method": {"name": "r²SCAN, with Bader's analysis of the density", "program": "our DFT code", "known_error": "In our tests on over 100 crystals, our DFT code's and VASP's mean charges of an element differed by 0.01 e in the median, and by about 0.3 e at most, in perchlorates, where our DFT code's match a calculation with all the electrons."}, "notes": ["A Bader charge is not an oxidation state: in a salt it's usually smaller, and in an alloy it also counts how the atoms share the space.", "Our own script averages the atoms' charges, and gives any maximum of the density on a bond between two like atoms of a non-metal or metalloid to those atoms.", "Electrons between the atoms, as in an electride, count as an atom's unless the density has a maximum there.", "The values leave out spin–orbit coupling.", "The remaining notes are on the crystal's structure and ground state.", "One compound that might be among its lowest competing phases, Yb₂Ni₅Ga₅ (structure by analogy, space group Pm, with 36 atoms in its primitive cell), went uncalculated, so the energy above the hull may be too low.", "r²SCAN binds trivalent Yb too weakly, by about 0.6 eV for each Yb atom beyond its usual error, and divalent YbCl₂ by 0.4, in our tests against measurement. It also puts Yb's filled 4f levels too high, which narrows the gap of a compound of divalent Yb or closes it.", "r²SCAN can give a metal moments that are too large, or that the real one lacks, and can choose the wrong order."], "structure": {"cell": {"a": 4.925, "b": 8.418, "c": 3.955}, "sites": [["Yb", "2a", 0, 0, 0], ["Ni", "4f", 0.25, 0.25, 0.5], ["Ni", "4i", 0, 0.3291, 0], ["Ga", "2c", 0.5, 0, 0.5]], "relaxed_in": "r²SCAN", "starting_structure": "a guess, made by putting other elements into another crystal's structure, and relaxing or resizing it with learned potentials"}, "values": {"mean_charges_e": {"Yb": 1.48, "Ni": -0.39, "Ga": 0.07}, "mean_basin_volumes_Å3": {"Yb": 14.6, "Ni": 13.4, "Ga": 13.9}}, "ground_state": {"method": "r²SCAN", "program": "our DFT code", "energy_above_hull_meV_per_atom": 0, "magnetic_order": "antiferromagnetic"}, "run_times": {"this_property": ["Our DFT code, r²SCAN single point with Bader charges (12 atoms, 594 k-points, spin-polarised): 7.7 min on 16 vCPUs (Intel Xeon)."]}}